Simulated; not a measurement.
{"formula": "Hf3AuC", "space_group": "Cmcm", "property": "orbital make-up of the electronic states", "method": {"name": "r²SCAN, with Löwdin's projections of the states", "program": "our DFT code", "known_error": "In our tests on 61 crystals, our DFT code and VASP agreed within 0.05 eV on a centre and 1 point on a share nine times in ten, but another choice of orbitals often changes a share by 10 to 60% of itself, and typically moves a centre by 0.1 eV, or by 0.3 for an early metal's d and 0.7 for a metal's p."}, "notes": ["Our DFT code projects the states on free atoms' orbitals, made orthogonal by Löwdin's method, and our own script averages over energy, so counts and shares are approximate.", "A shell's centre is the mean energy of the middle 80% of its filled states, over all its element's atoms, and its marks are the means around their 10% and 90% points. Its count includes its share of the bonds, so a formally empty shell has one too.", "Energies are from the Fermi level, and states are counted down to −12 eV, or −17 for Hf 5d and C 2p. A shell may have gaps between its marks, so its centre is a mean and needn't be a level. Weight in a distant band can pull a mark far out, and the centre too.", "Densities of states are of both spins, and are converged to about 5%, except beside narrow peaks and in dips. Those at the Fermi level are averaged over about 0.1 eV, so beside a steep edge they take in its tail.", "The rest of the states lies in shells that aren't named, such as most elements' outer s, or in no orbital, as between the atoms. Most metals' empty p shells aren't projected on, so their neighbours' counts and shares take in part of that weight.", "These states are calculated without spin–orbit coupling, which would split Au 5d and Hf 5d."], "structure": {"cell": {"a": 3.346, "b": 11.616, "c": 8.952}, "sites": [["Hf", "4c", 0, 0.0491, 0.25], ["Hf", "8f", 0, 0.3735, 0.0526], ["Au", "4c", 0, 0.748, 0.25], ["C", "4a", 0, 0, 0]], "relaxed_in": "r²SCAN", "starting_structure": "a calculated one from the Open Quantum Materials Database"}, "values": {"filled_shells": {"Hf 5d": {"electrons_per_atom": 3.0, "centre_eV": -2.49, "lower_mark_eV": null, "upper_mark_eV": -0.4}, "Au 5d": {"electrons_per_atom": 9.4, "centre_eV": -5.56, "lower_mark_eV": -6.1, "upper_mark_eV": -4.4}, "C 2p": {"electrons_per_atom": 3.4, "centre_eV": -3.44, "lower_mark_eV": -5.3, "upper_mark_eV": -1.8}}, "states_at_the_fermi_level_per_eV_per_atom": 0.43, "mean_states_per_eV_per_atom_in_ranges_from_the_fermi_level": {"−1.5 to 0 eV": 0.69, "−0.3 to 0 eV": 0.41, "0 to 0.3 eV": 0.48, "0 to 1.5 eV": 0.54}, "shares_at_the_fermi_level_percent": {"Hf 5d": 79, "Au 5d": 5, "C 2p": 3, "the rest": 13}, "states_at_the_fermi_level_per_eV_per_atom_of_its_element": {"Hf 5d": 0.57, "Au 5d": 0.1, "C 2p": 0.06}}, "ground_state": {"method": "r²SCAN", "program": "our DFT code", "energy_above_hull_meV_per_atom": 0, "magnetic_order": "none"}, "notes_on_the_results": {"notes": ["Part of Hf 5d lies far down, among the s bands, which pull its lower mark down to −6.9 eV, so that isn't given as a value.", "Within 1.5 eV of the Fermi level the density of states, per eV and atom and averaged over about 0.1 eV, is highest (0.99) at −1.20 eV. It stays above half of that from −1.83 to −0.28 eV, which reaches beyond those 1.5 eV. Within 1.5 eV of the Fermi level it is lowest (0.41) at −0.15 eV."]}, "run_times": {"this_property": ["Our DFT code, r²SCAN single point with density of states (10 atoms, 484 k-points, 3,200-point k-mesh for the density of states): 49 s on 16 vCPUs (AMD EPYC)."]}}